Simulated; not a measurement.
{"series": "Adatoms on monolayer WS₂", "what_changes": "the adatom", "about": "These values are gathered from the members' own records, and the series may have further members that aren't given here. A pair of members is compared in the methods that have both. The methods disagree on it if two put it in opposite orders, each by more than any stated margin, and it's otherwise too close to tell if one is within that margin. Signs are counted likewise. A percentage is null where the mean size is within the margin. Agreement between methods doesn't show that they're right.", "quantities": [{"quantity": "barrier for hopping, in the easiest direction, in eV", "methods_and_checks": ["Plane-wave PAW in the DFT code. Sites and paths were searched on a learned potential that was corrected to each member's first method, and were converged in every semilocal one, while any hybrid's values are single points. A barrier for hopping is the highest saddle on the lowest route that was found from the adatom's lowest site to a copy of it, less that site's energy. On flat faces, mostly of metals, r²SCAN+rVV10's barriers have a median error of 26% against 87 measurements, which misses our mark of 20%. Only 9 of them weren't on metals."], "members": [{"member": "H", "r²SCAN+rVV10": 0.324, "rev-vdW-DF2": 0.274, "PBEsol": 0.233, "HSE06": 0.41}, {"member": "C", "note": "Its own record lists a doubt.", "r²SCAN+rVV10": 0.753, "rev-vdW-DF2": 0.486, "PBEsol": 0.318, "HSE06": 0.788}, {"member": "F", "r²SCAN+rVV10": 0.482, "rev-vdW-DF2": 0.364, "PBEsol": 0.436, "HSE06": 0.642}, {"member": "Na", "r²SCAN+rVV10": 0.078, "rev-vdW-DF2": 0.054, "PBEsol": 0.064, "HSE06": 0.073}, {"member": "Al", "note": "Its own record lists a doubt.", "r²SCAN+rVV10": 0.163, "rev-vdW-DF2": 0.158, "PBEsol": 0.212, "HSE06": 0.126}, {"member": "Si", "note": "Its own record lists a doubt.", "r²SCAN+rVV10": 0.397, "rev-vdW-DF2": 0.292, "PBEsol": 0.217, "HSE06": 0.414}, {"member": "P", "note": "Its own record lists a doubt.", "rev-vdW-DF2": 0.508}, {"member": "S", "note": "Its own record lists a doubt.", "r²SCAN+rVV10": 1.526, "HSE06": 1.457}, {"member": "Cl", "r²SCAN+rVV10": 0.226, "rev-vdW-DF2": 0.17, "PBEsol": 0.196, "HSE06": 0.272}, {"member": "V", "note": "Its own record lists a doubt.", "r²SCAN+rVV10": 0.587, "HSE06": 0.421}, {"member": "Cr", "note": "Its own record lists a doubt.", "r²SCAN+rVV10": 0.185, "HSE06": 0.08}, {"member": "Mn", "note": "Its own record lists a doubt.", "r²SCAN+rVV10": 0.142, "PBEsol": 0.587, "HSE06": 0.005}, {"member": "Fe", "note": "Its own record lists a doubt.", "r²SCAN+rVV10": 0.844, "rev-vdW-DF2": 0.883, "PBEsol": 0.999}, {"member": "Co", "r²SCAN+rVV10": 0.87, "rev-vdW-DF2": 0.896, "PBEsol": 0.992, "HSE06": 0.705}, {"member": "Ni", "note": "Its own record lists a doubt.", "r²SCAN+rVV10": 0.977, "rev-vdW-DF2": 0.885, "PBEsol": 0.973, "HSE06": 0.855}, {"member": "Cu", "r²SCAN+rVV10": 0.253, "rev-vdW-DF2": 0.16, "HSE06": 0.108}, {"member": "Zn", "r²SCAN+rVV10": 0.015, "rev-vdW-DF2": 0.009, "PBEsol": 0.026, "HSE06": 0.002}, {"member": "Ga", "note": "Its own record lists a doubt.", "r²SCAN+rVV10": 0.117, "rev-vdW-DF2": 0.108, "PBEsol": 0.145, "HSE06": 0.074}, {"member": "Ge", "r²SCAN+rVV10": 0.429, "rev-vdW-DF2": 0.337, "HSE06": 0.423}, {"member": "Y", "note": "Its own record lists a doubt.", "r²SCAN+rVV10": 0.518, "rev-vdW-DF2": 0.497, "PBEsol": 0.558, "HSE06": 0.549}, {"member": "Zr", "note": "Its own record lists a doubt, and the adatom is only metastable on the surface. A rearranged structure has an adsorption energy of -3.84 eV in r²SCAN+rVV10.", "r²SCAN+rVV10": 0.481, "HSE06": 0.507}, {"member": "Nb", "note": "Its own record lists a doubt, and the adatom is only metastable on the surface. A rearranged structure has an adsorption energy of -3.67 eV in r²SCAN+rVV10.", "r²SCAN+rVV10": 0.579, "PBEsol": 0.794, "HSE06": 0.601}, {"member": "Mo", "note": "Its own record lists a doubt.", "r²SCAN+rVV10": 0.081, "HSE06": 0.024}, {"member": "Ru", "r²SCAN+rVV10": 0.986, "rev-vdW-DF2": 1.049, "PBEsol": 1.24, "HSE06": 0.842}, {"member": "Rh", "r²SCAN+rVV10": 0.769, "rev-vdW-DF2": 0.811, "PBEsol": 0.924, "HSE06": 0.635}, {"member": "Ag", "r²SCAN+rVV10": 0.058, "rev-vdW-DF2": 0.053, "PBEsol": 0.068, "HSE06": 0.04}, {"member": "Sn", "note": "Its own record lists a doubt.", "r²SCAN+rVV10": 0.368, "rev-vdW-DF2": 0.282, "PBEsol": 0.233, "HSE06": 0.359}, {"member": "Sb", "note": "Its own record lists a doubt.", "r²SCAN+rVV10": 0.01, "rev-vdW-DF2": 0.018, "PBEsol": 0.032}, {"member": "Hf", "note": "Its own record lists a doubt, and the adatom is only metastable on the surface. A rearranged structure has an adsorption energy of -4.23 eV in r²SCAN+rVV10.", "r²SCAN+rVV10": 0.689, "HSE06": 0.765}, {"member": "Ta", "note": "Its own record lists a doubt, and the adatom is only metastable on the surface. A rearranged structure has an adsorption energy of -4.93 eV in r²SCAN+rVV10.", "r²SCAN+rVV10": 0.7, "HSE06": 0.657}, {"member": "W", "note": "Its own record lists a doubt, and the adatom is only metastable on the surface. A rearranged structure has an adsorption energy of -4.04 eV in r²SCAN+rVV10.", "r²SCAN+rVV10": 0.356, "HSE06": 0.247}, {"member": "Re", "note": "Its own record lists a doubt, and the adatom is only metastable on the surface. A rearranged structure has an adsorption energy of -3.01 eV in r²SCAN+rVV10.", "r²SCAN+rVV10": 0.623, "rev-vdW-DF2": 1.018, "HSE06": 0.409}, {"member": "Os", "rev-vdW-DF2": 1.405, "PBEsol": 1.58}, {"member": "Ir", "r²SCAN+rVV10": 1.061, "rev-vdW-DF2": 1.095, "PBEsol": 1.417, "HSE06": 0.934}, {"member": "Pt", "r²SCAN+rVV10": 0.564, "rev-vdW-DF2": 0.498, "PBEsol": 0.718, "HSE06": 0.464}, {"member": "Au", "r²SCAN+rVV10": 0.102, "rev-vdW-DF2": 0.06, "PBEsol": 0.008, "HSE06": 0.083}, {"member": "Pb", "r²SCAN+rVV10": 0.266, "rev-vdW-DF2": 0.227, "PBEsol": 0.2, "HSE06": 0.28}, {"member": "Bi", "note": "Its own record lists a doubt.", "r²SCAN+rVV10": 0.015, "rev-vdW-DF2": 0.025, "PBEsol": 0.036}]}, {"quantity": "adsorption energy, in eV", "methods_and_checks": ["Plane-wave PAW in the DFT code. Sites and paths were searched on a learned potential that was corrected to each member's first method, and were converged in every semilocal one, while any hybrid's values are single points. An adsorption energy is from the clean slab and the free atom, and is negative where the atom binds. Against 26 measured adsorption energies of metal atoms, nearly all on metals, r²SCAN+rVV10's median error is 26% (0.53 eV; always guessing the measured median gives 15%), and it binds too strongly in 21. That misses our mark of 10%."], "members": [{"member": "H", "r²SCAN+rVV10": -0.458, "rev-vdW-DF2": -0.55, "PBEsol": -0.556, "HSE06+D3(BJ)": -0.407}, {"member": "B", "note": "Its own record lists a doubt, and the adatom is only metastable on the surface. A rearranged structure has an adsorption energy of -3.30 eV in r²SCAN+rVV10.", "r²SCAN+rVV10": -2.041, "rev-vdW-DF2": -2.041, "PBEsol": -2.607, "HSE06+D3(BJ)": -2.16}, {"member": "C", "note": "Its own record lists a doubt.", "r²SCAN+rVV10": -1.749, "rev-vdW-DF2": -1.839, "PBEsol": -2.12, "HSE06+D3(BJ)": -1.733}, {"member": "N", "note": "Its own record lists a doubt, and the adatom is only metastable on the surface. A rearranged structure has an adsorption energy of -2.68 eV in r²SCAN+rVV10.", "r²SCAN+rVV10": -0.986, "rev-vdW-DF2": -1.502, "PBEsol": -1.652, "HSE06+D3(BJ)": -0.901}, {"member": "O", "r²SCAN+rVV10": -3.251, "rev-vdW-DF2": -3.503, "PBEsol": -3.878, "HSE06+D3(BJ)": -3.058}, {"member": "F", "r²SCAN+rVV10": -1.316, "rev-vdW-DF2": -1.666, "PBEsol": -1.829, "HSE06+D3(BJ)": -1.051}, {"member": "Na", "r²SCAN+rVV10": -0.937, "rev-vdW-DF2": -0.869, "PBEsol": -0.844, "HSE06+D3(BJ)": -0.984}, {"member": "Al", "note": "Its own record lists a doubt.", "r²SCAN+rVV10": -1.095, "rev-vdW-DF2": -1.18, "PBEsol": -1.321, "HSE06+D3(BJ)": -1.197}, {"member": "Si", "note": "Its own record lists a doubt.", "r²SCAN+rVV10": -1.315, "rev-vdW-DF2": -1.329, "PBEsol": -1.415, "HSE06+D3(BJ)": -1.467}, {"member": "P", "note": "Its own record lists a doubt.", "r²SCAN+rVV10": -0.569, "rev-vdW-DF2": -0.724, "PBEsol": -0.834, "HSE06+D3(BJ)": -0.686}, {"member": "S", "note": "Its own record lists a doubt.", "r²SCAN+rVV10": -1.864, "rev-vdW-DF2": -1.957, "PBEsol": -2.175, "HSE06+D3(BJ)": -1.929}, {"member": "Cl", "r²SCAN+rVV10": -0.811, "rev-vdW-DF2": -0.942, "PBEsol": -0.977, "HSE06+D3(BJ)": -0.777}, {"member": "Ti", "note": "Its own record lists a doubt, and the adatom is only metastable on the surface. A rearranged structure has an adsorption energy of -2.67 eV in r²SCAN+rVV10.", "r²SCAN+rVV10": -1.86, "HSE06+D3(BJ)": -1.838}, {"member": "V", "note": "Its own record lists a doubt.", "r²SCAN+rVV10": -1.929, "HSE06+D3(BJ)": -1.685}, {"member": "Cr", "note": "Its own record lists a doubt.", "r²SCAN+rVV10": -1.039, "HSE06+D3(BJ)": -1.033}, {"member": "Mn", "note": "Its own record lists a doubt.", "rev-vdW-DF2": -0.726, "PBEsol": -1.236, "HSE06+D3(BJ)": -0.442}, {"member": "Fe", "note": "Its own record lists a doubt.", "r²SCAN+rVV10": -1.646, "rev-vdW-DF2": -1.953, "PBEsol": -2.569, "HSE06+D3(BJ)": -0.778}, {"member": "Co", "r²SCAN+rVV10": -2.142, "rev-vdW-DF2": -2.505, "PBEsol": -3.166, "HSE06+D3(BJ)": -1.222}, {"member": "Ni", "note": "Its own record lists a doubt.", "r²SCAN+rVV10": -2.991, "rev-vdW-DF2": -3.171, "PBEsol": -3.805, "HSE06+D3(BJ)": -2.205}, {"member": "Cu", "r²SCAN+rVV10": -1.448, "rev-vdW-DF2": -1.121, "PBEsol": -1.517, "HSE06+D3(BJ)": -1.093}, {"member": "Zn", "r²SCAN+rVV10": -0.169, "rev-vdW-DF2": -0.15, "PBEsol": -0.119, "HSE06+D3(BJ)": -0.404}, {"member": "Ga", "note": "Its own record lists a doubt.", "r²SCAN+rVV10": -0.987, "rev-vdW-DF2": -1.052, "PBEsol": -1.148, "HSE06+D3(BJ)": -1.105}, {"member": "Ge", "r²SCAN+rVV10": -1.164, "rev-vdW-DF2": -1.166, "PBEsol": -1.22, "HSE06+D3(BJ)": -1.278}, {"member": "Y", "note": "Its own record lists a doubt.", "r²SCAN+rVV10": -1.966, "rev-vdW-DF2": -1.924, "PBEsol": -2.154, "HSE06+D3(BJ)": -1.954}, {"member": "Zr", "note": "Its own record lists a doubt, and the adatom is only metastable on the surface. A rearranged structure has an adsorption energy of -3.84 eV in r²SCAN+rVV10.", "r²SCAN+rVV10": -2.21, "HSE06+D3(BJ)": -2.488}, {"member": "Nb", "note": "Its own record lists a doubt, and the adatom is only metastable on the surface. A rearranged structure has an adsorption energy of -3.67 eV in r²SCAN+rVV10.", "r²SCAN+rVV10": -2.049, "PBEsol": -2.681, "HSE06+D3(BJ)": -2.27}, {"member": "Mo", "note": "Its own record lists a doubt.", "r²SCAN+rVV10": -0.809, "HSE06+D3(BJ)": -1.049}, {"member": "Ru", "r²SCAN+rVV10": -2.52, "rev-vdW-DF2": -2.875, "PBEsol": -3.459, "HSE06+D3(BJ)": -2.437}, {"member": "Rh", "r²SCAN+rVV10": -2.668, "rev-vdW-DF2": -2.992, "PBEsol": -3.569, "HSE06+D3(BJ)": -2.467}, {"member": "Ag", "r²SCAN+rVV10": -0.704, "rev-vdW-DF2": -0.578, "PBEsol": -0.674, "HSE06+D3(BJ)": -0.714}, {"member": "Sn", "note": "Its own record lists a doubt.", "r²SCAN+rVV10": -1.013, "rev-vdW-DF2": -1.035, "PBEsol": -1.022, "HSE06+D3(BJ)": -1.204}, {"member": "Sb", "note": "Its own record lists a doubt.", "r²SCAN+rVV10": -0.235, "rev-vdW-DF2": -0.29, "PBEsol": -0.198, "HSE06+D3(BJ)": -0.455}, {"member": "Hf", "note": "Its own record lists a doubt, and the adatom is only metastable on the surface. A rearranged structure has an adsorption energy of -4.23 eV in r²SCAN+rVV10.", "r²SCAN+rVV10": -2.166, "rev-vdW-DF2": -2.043, "HSE06+D3(BJ)": -2.08}, {"member": "Ta", "note": "Its own record lists a doubt, and the adatom is only metastable on the surface. A rearranged structure has an adsorption energy of -4.93 eV in r²SCAN+rVV10.", "r²SCAN+rVV10": -2.349, "HSE06+D3(BJ)": -2.293}, {"member": "W", "note": "Its own record lists a doubt, and the adatom is only metastable on the surface. A rearranged structure has an adsorption energy of -4.04 eV in r²SCAN+rVV10.", "r²SCAN+rVV10": -1.421, "HSE06+D3(BJ)": -1.567}, {"member": "Re", "note": "Its own record lists a doubt, and the adatom is only metastable on the surface. A rearranged structure has an adsorption energy of -3.01 eV in r²SCAN+rVV10.", "r²SCAN+rVV10": -1.143, "rev-vdW-DF2": -1.361, "PBEsol": -2.019, "HSE06+D3(BJ)": -1.075}, {"member": "Os", "r²SCAN+rVV10": -2.471, "rev-vdW-DF2": -2.718, "PBEsol": -3.41, "HSE06+D3(BJ)": -2.43}, {"member": "Ir", "r²SCAN+rVV10": -2.802, "rev-vdW-DF2": -3.09, "PBEsol": -3.744, "HSE06+D3(BJ)": -2.744}, {"member": "Pt", "r²SCAN+rVV10": -2.787, "rev-vdW-DF2": -2.791, "PBEsol": -3.328, "HSE06+D3(BJ)": -2.725}, {"member": "Au", "r²SCAN+rVV10": -0.964, "rev-vdW-DF2": -0.825, "PBEsol": -0.914, "HSE06+D3(BJ)": -0.886}, {"member": "Pb", "r²SCAN+rVV10": -0.947, "rev-vdW-DF2": -0.993, "PBEsol": -0.954, "HSE06+D3(BJ)": -1.165}, {"member": "Bi", "note": "Its own record lists a doubt.", "r²SCAN+rVV10": -0.276, "rev-vdW-DF2": -0.334, "PBEsol": -0.229, "HSE06+D3(BJ)": -0.523}]}]}